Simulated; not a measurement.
{"formula": "Tl2SnF6", "space_group": "P-3m1", "property": "relaxed structure and formation energy", "method": {"name": "r²SCAN", "program": "our DFT code", "known_error": "On oxides and halides in our tests, it missed measured formation enthalpies by 0.07 eV per atom and volumes by 1% on average. Its competing phases and elements may have used any of our builds. Put on one zero, their energies agreed within 0.13 meV per atom in nine of ten, but about one magnetic run in fifty ended in another state."}, "notes": ["A learned potential took the relaxation's first steps, and DFT finished it. No distortion of lower symmetry was looked for, except any that an order of spins or orbitals brings, so the crystal may be unstable against one.", "The values with spin–orbit coupling rest on a further run, with no atom moved. All the others leave it out. In our tests on six compounds, our DFT code and VASP differed by 0.01 eV per atom on average in the coupling's effect on the formation energy.", "The hull is built from a list of measured and predicted phases of these elements, in the same method. Most of those were relaxed by a learned potential and then loosely by DFT, which in a few left the potential's cell as it was.", "Without spin–orbit coupling, which lowers free atoms of Tl, Pb, Bi and Po, the cohesive energy is too high.", "The formation energy is relative to hcp Tl, grey Sn and F₂ molecules.", "Without spin–orbit coupling, the gap in r²SCAN of a halide of Tl or Pb is typically about 10% too narrow.", "With spin–orbit coupling a gap in r²SCAN is usually too narrow, so it needn't be nearer the real one than the gap without."], "caution": "Some of these results are doubtful; see the notes after them.", "structure": {"cell": {"a": 6.042, "c": 4.798}, "sites": [["Tl", "2d", "1/3", "2/3", 0.3124], ["Sn", "1a", 0, 0, 0], ["F", "6i", 0.1574, 0.8426, 0.7715]], "relaxed_in": "r²SCAN", "before_relaxation": {"source": "a calculated one from the Materials Project", "space_group": "P-3m1", "cell": {"a": 6.006, "c": 4.808}, "sites": [["Tl", "2d", "1/3", "2/3", 0.3138], ["Sn", "1a", 0, 0, 0], ["F", "6i", 0.1589, 0.8411, 0.7712]]}}, "values": {"formation_energy_eV_per_atom": -2.464, "energy_above_hull_meV_per_atom": 0, "cohesive_energy_eV_per_atom": 3.88, "band_gap_eV": 4.79, "gap_is_direct": false, "least_direct_gap_eV": 4.81, "density_g_per_cm3": 7.02, "volume_Å3_per_atom": 16.85, "magnetic_order": "none", "formation_energy_with_spin_orbit_eV_per_atom": -2.416, "band_gap_with_spin_orbit_eV": 4.64, "least_direct_gap_with_spin_orbit_eV": 4.66, "dimensions_of_bonding": 3, "is_polar": false, "nearest_neighbours_Å": {"Sn–F": 1.98, "Tl–F": 2.87}, "neighbours": {"Tl": "12 F (3 at 2.87, 6 at 3.05 and 3 at 3.18 Å) [TlF₁₂ anticuboctahedron]", "Sn": "6 F at 1.98 Å [SnF₆ octahedron]", "F": "1 Sn at 1.98 Å and 4 Tl (1 at 2.87, 2 at 3.05 and 1 at 3.18 Å)"}, "shortest_distances_of_other_pairs_Å": {"Tl–Sn": 3.8, "Tl–Tl": 3.93}, "lowest_mixture_of_other_formulas": [{"formula": "TlSnF5", "space_group": "C2/c", "share_of_atoms": 0.583, "formation_energy_eV_per_atom": -2.535, "structure_is_from": "Alexandria"}, {"formula": "Tl5SnF9", "space_group": "Pmc2_1", "share_of_atoms": 0.417, "formation_energy_eV_per_atom": -2.231, "structure_is_from": "the Materials Project"}], "energy_above_that_mixture_meV_per_atom": -56}, "notes_on_the_results": {"notes": ["Through its 12 F, Tl shares faces with 8 Tl and 3 Sn, and corners with 6 Tl and 3 Sn. Through its 6 F, Sn shares faces with 6 Tl, and corners with 6 Tl.", "Learned potentials relaxed some other structures of this formula and put them higher, and DFT didn't calculate them, so one may still be lower. The nearest is in space group Fm-3m, and is estimated to lie about 40 meV per atom higher.", "The relaxed crystal is itself among the listed phases, one from the Materials Project, and the Materials Project or the COD lists a sample in its space group.", "No moments survive from a start with parallel spins.", "The band gap is indirect, from a point near k = (0.19, 0.36, 0.3) to K. The least direct gap lies at K. Here k is in the reciprocal axes of the conventional cell."]}, "run_times": {"relaxation_and_ground_state": ["Our DFT code, r²SCAN single point, 2 runs (9 atoms): 6 s (48 k-points) and 8 s (80 k-points, spin-polarised) on 4 vCPUs (AMD EPYC).", "Our DFT code, r²SCAN relaxation (9 atoms, 80 k-points, 7 steps): 13 s on 4 vCPUs (AMD EPYC).", "Our DFT code, r²SCAN relaxation (9 atoms, 252 k-points, 2 steps): 5 s on 16 vCPUs (AMD EPYC).", "Our DFT code, r²SCAN single point with band energies, 3 runs (9 atoms, 80 k-points): from 7 s (bands at 70 k-points) to 9 s (bands at 38 k-points) on 4 vCPUs (AMD EPYC), summing to 23 s.", "Our DFT code, r²SCAN+SOC single point with band energies (9 atoms, 48 k-points, bands at 11 k-points): 11 s on 4 vCPUs (AMD EPYC).", "Our DFT code, r²SCAN+SOC single point with band energies (9 atoms, 48 k-points, with a search for the band edges over many further k-points): 6 s on 16 vCPUs (AMD EPYC).", "Together these used 7.0 vCPU-minutes."]}}